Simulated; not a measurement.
{"material": "amorphous SiO₂/largely crystalline HfO₂ with an oxide layer of 75% Ca and 25% W", "family": "dipole layers between amorphous silica and largely crystalline hafnia", "design": {"dopant": "W", "codopant": "Ca", "share": 75}, "added_cations_1e14_per_cm2": {"Ca": 5.44, "W": 1.81}, "method": "Learned potentials made this structure. NEP89 quenched the two films, and PET-MAD relaxed them, and then, with every mass set to 25 u, melted the middle of the stack at 5000 K, held it at 3200 K for 4.5 ps, cooled it to 1400 K in 9 ps and then to 100 K, and relaxed it. r²SCAN at 500 eV (PAW, Γ point, dipole correction) then relaxed it for up to 12 steps, towards 0.12 eV/Å. Atoms tagged 0 stayed where the potentials put them, and those tagged 2 moved as one body. The undoped stacks' and crystalline oxides' values were calculated beforehand in the DFT code, with the same PAW files. A threshold shift is the vacuum step of a blank, which is the same stack with a layer of HfO₂, less this stack's.", "check_against_measurements": "This method missed its check: for six elements, differences between mean shifts were 0.32 V off, where 0.25 was allowed and predicting no change gives 0.44. That supports a large change's direction, and not its size. The other quantities are unchecked. No measured shift was compared for Ca. No measured shift was compared for W.", "limits": "There is no silicon channel, gate metal or fixed charge, and the layer was put at the interface by hand. The potentials have no explicit long-range electrostatics. PET-MAD's energies favour large dipoles more than r²SCAN's do, so it probably exaggerates differences between layers. The slab's free faces can set its gap. The melt's height is fixed by an assumed volume for each oxide, which the added thickness mostly repeats.", "note": "This is one small glass. Its step scatters from glass to glass by 0.6 to 1.2 V, depending on the layer, so only the mean of many is a prediction. A state's shares are as the DFT code divides it among the atoms, and another division would give other shares.", "zero_of_the_shifts": "The blank only adds HfO₂ to HfO₂, which should shift nothing, yet its vacuum step lies 0.26 ± 0.05 V from that of the stack with no layer, for an unknown cause. So the zero of these shifts is unsure by about that much, and those from the blank were mostly more negative than the measured ones.", "threshold_shift_of_all_cells_V": {"mean": -0.67, "standard_error": 0.084, "cells": 128, "mean_from_the_stack_with_no_layer": -0.406}, "r2SCAN": {"vacuum_step_hafnia_less_silica_eV": -0.381, "slab_gap_eV": 3.118, "highest_filled_state_shares": {"O": 0.95, "Si": 0.0, "Hf": 0.04, "W": 0.0, "Ca": 0.01}, "lowest_empty_state_shares": {"O": 0.4, "Si": 0.0, "Hf": 0.05, "W": 0.53, "Ca": 0.01}, "threshold_shift_V": -1.294, "largest_force_left_eV_per_angstrom": 0.912, "dopants": {"Ca": {"effective_coordination_number": 4.84, "oxygen_bond_angstrom": 2.328, "share_of_its_oxygens_on_Si": 0.29, "share_of_its_oxygens_on_Hf": 0.71}, "W": {"effective_coordination_number": 4.44, "oxygen_bond_angstrom": 1.838, "share_of_its_oxygens_on_Si": 0.0, "share_of_its_oxygens_on_Hf": 0.6}}, "Si_O_Si_bridges": 45, "oxygens_on_one_Si": 6, "O_O_bonds": 0}, "structure_from_the_learned_potentials": {"cell_angstrom": [10.5, 10.5, 29.0], "elements": "O O O Si O O O Si Si Si O O O O Si O O O O O O O O O O Si Si O O O Si Si O Si O O Si O O O Si Si Si O Si O O Si O O O O O O O O Si O Si O O Si Si O Si O Si Si O Si O O O Hf O O Hf O O Hf O O O Hf O O Hf Hf Hf O O Hf Hf O O O Hf Hf O O O O O O O Hf O Hf Hf Hf O O O O O O O Hf O O Hf O O Hf O Hf O O O Hf Hf O Hf O O O O O O O O Hf Hf O O O W Ca O Ca Ca O O O Ca O O O W O Ca Ca O O", "tags": "10011101101011011000001010011010111000100000101001110010001011000011011122122111111212222111221121222212211112121222111122112111111121211222212111111111111111111111", "positions_angstrom": [[8.733, 9.516, 11.627], [8.244, 7.063, 5.141], [1.873, 1.411, 6.96], [3.424, 4.063, 13.33], [9.601, 2.593, 14.823], [2.348, 6.289, 10.156], [1.326, 9.439, 7.229], [6.53, 6.257, 10.677], [9.85, 2.626, 9.6], [7.905, 9.722, 8.436], [7.27, 2.629, 12.352], [9.821, 8.393, 6.419], [7.066, 7.628, 11.376], [2.134, 3.277, 12.685], [4.308, 3.884, 6.35], [2.706, 1.405, 11.012], [5.618, 3.26, 10.255], [9.495, 9.501, 8.766], [7.973, 9.884, 5.226], [5.726, 4.216, 5.626], [7.394, 2.097, 5.493], [3.8, 10.243, 7.454], [9.99, 0.933, 12.799], [7.485, 3.846, 7.543], [7.371, 5.904, 9.325], [7.238, 3.66, 5.93], [0.405, 1.994, 6.71], [0.639, 2.934, 10.51], [6.638, 5.086, 11.811], [1.698, 5.361, 7.696], [2.55, 8.514, 13.221], [2.68, 9.256, 8.077], [3.11, 3.847, 10.287], [2.209, 10.382, 11.004], [9.079, 1.396, 10.348], [7.784, 0.582, 7.556], [1.443, 4.853, 6.166], [3.001, 4.612, 5.655], [4.809, 3.229, 12.845], [8.394, 4.509, 5.151], [8.338, 4.94, 8.401], [3.43, 1.327, 7.35], [1.965, 6.646, 8.635], [0.536, 7.417, 8.692], [7.108, 9.278, 11.293], [4.382, 4.26, 7.953], [9.134, 4.068, 9.506], [0.031, 8.687, 7.822], [7.431, 8.528, 7.398], [2.723, 9.601, 9.688], [3.397, 7.846, 11.989], [6.235, 10.089, 12.315], [0.649, 3.451, 6.073], [0.347, 5.81, 5.362], [6.964, 9.714, 9.728], [4.195, 2.248, 6.262], [9.213, 5.822, 5.678], [9.158, 5.789, 7.304], [6.092, 3.553, 11.806], [9.852, 1.128, 5.829], [1.018, 8.105, 13.335], [2.106, 2.885, 11.116], [8.248, 0.815, 6.002], [3.086, 7.684, 8.017], [8.273, 8.459, 5.983], [10.147, 2.132, 8.105], [3.55, 6.451, 11.235], [4.3, 3.35, 9.303], [3.798, 1.894, 8.822], [9.734, 0.286, 11.354], [0.623, 10.227, 10.807], [4.937, 6.386, 10.379], [9.196, 1.088, 21.583], [5.273, 9.924, 22.284], [7.623, 0.467, 17.361], [3.999, 2.782, 23.481], [5.472, 6.245, 21.971], [10.358, 0.009, 19.615], [9.602, 8.015, 21.134], [1.23, 4.554, 19.052], [8.824, 6.497, 14.991], [9.889, 5.763, 19.817], [3.4, 8.51, 14.592], [2.892, 7.807, 23.228], [7.571, 4.465, 16.025], [1.104, 4.458, 21.788], [5.366, 2.711, 21.941], [7.826, 1.045, 23.119], [0.434, 6.454, 21.771], [0.495, 2.755, 19.972], [3.034, 5.619, 18.346], [9.734, 1.79, 18.778], [2.652, 4.46, 23.091], [3.453, 9.762, 23.676], [8.893, 3.811, 21.307], [7.442, 6.783, 20.892], [0.034, 2.656, 22.048], [3.659, 0.775, 19.427], [6.071, 8.193, 22.773], [6.921, 6.032, 23.468], [3.858, 4.365, 21.446], [6.386, 4.43, 21.564], [5.093, 9.87, 20.166], [8.786, 9.566, 23.082], [1.198, 8.402, 22.318], [2.898, 2.757, 16.744], [5.101, 0.582, 17.954], [6.633, 0.459, 19.369], [8.197, 4.496, 19.528], [8.047, 7.666, 22.643], [2.643, 10.063, 12.563], [9.195, 2.714, 23.601], [3.633, 8.19, 17.503], [1.521, 2.79, 23.653], [1.622, 6.216, 23.532], [1.176, 0.799, 22.113], [1.365, 4.057, 17.028], [8.756, 7.676, 19.29], [1.511, 9.523, 16.09], [4.549, 3.663, 17.144], [10.283, 9.895, 21.52], [3.926, 7.835, 21.57], [2.426, 9.486, 19.499], [3.509, 9.8, 16.268], [6.21, 0.102, 23.859], [4.52, 4.336, 19.212], [7.82, 2.191, 19.231], [2.799, 3.057, 18.978], [5.129, 2.348, 19.872], [3.354, 7.484, 19.463], [8.319, 1.694, 13.765], [10.287, 8.175, 18.161], [7.958, 4.358, 22.966], [7.776, 9.38, 19.536], [6.489, 0.983, 21.554], [1.769, 6.473, 20.196], [9.528, 3.822, 18.14], [6.72, 2.797, 23.449], [9.351, 6.091, 22.979], [3.876, 0.985, 21.605], [4.077, 6.073, 23.49], [0.946, 9.763, 18.009], [2.751, 1.181, 23.252], [7.953, 6.339, 17.938], [3.192, 4.216, 14.896], [6.754, 1.431, 15.014], [7.189, 10.1, 15.861], [0.73, 0.796, 14.909], [3.157, 1.256, 15.256], [6.533, 2.71, 17.061], [3.598, 6.228, 16.159], [8.576, 10.172, 14.61], [2.597, 0.798, 17.682], [7.551, 8.404, 16.323], [9.941, 4.386, 15.932], [5.781, 6.499, 15.658], [10.476, 0.952, 17.167], [3.545, 5.447, 12.51], [7.448, 6.241, 16.156], [6.445, 4.402, 18.67], [4.784, 0.772, 13.539], [9.423, 8.196, 13.574], [5.459, 9.808, 15.413], [4.932, 6.284, 19.906]]}, "structure_after_r2SCAN": {"cell_angstrom": [10.5, 10.5, 29.0], "elements": "O O O Si O O O Si Si Si O O O O Si O O O O O O O O O O Si Si O O O Si Si O Si O O Si O O O Si Si Si O Si O O Si O O O O O O O O Si O Si O O Si Si O Si O Si Si O Si O O O Hf O O Hf O O Hf O O O Hf O O Hf Hf Hf O O Hf Hf O O O Hf Hf O O O O O O O Hf O Hf Hf Hf O O O O O O O Hf O O Hf O O Hf O Hf O O O Hf Hf O Hf O O O O O O O O Hf Hf O O O W Ca O Ca Ca O O O Ca O O O W O Ca Ca O O", "tags": "10011101101011011000001010011010111000100000101001110010001011000011011122122111111212222111221121222212211112121222111122112111111121211222212111111111111111111111", "positions_angstrom": [[8.855, 9.363, 11.471], [8.244, 7.063, 5.141], [1.873, 1.411, 6.96], [3.403, 4.183, 13.261], [9.533, 2.734, 14.502], [2.337, 6.312, 10.154], [1.326, 9.439, 7.229], [6.518, 6.295, 10.618], [9.847, 2.614, 9.608], [7.905, 9.722, 8.436], [7.2, 2.631, 12.292], [9.821, 8.393, 6.419], [6.888, 7.699, 11.31], [2.114, 3.355, 12.655], [4.308, 3.884, 6.35], [2.803, 1.421, 11.108], [5.62, 3.296, 10.221], [9.495, 9.501, 8.766], [7.973, 9.884, 5.226], [5.726, 4.216, 5.626], [7.394, 2.097, 5.493], [3.8, 10.243, 7.454], [9.927, 0.644, 12.849], [7.485, 3.846, 7.543], [7.41, 5.941, 9.3], [7.238, 3.66, 5.93], [0.405, 1.994, 6.71], [0.657, 2.871, 10.508], [6.662, 5.144, 11.765], [1.698, 5.361, 7.696], [2.647, 8.403, 13.051], [2.68, 9.256, 8.077], [3.092, 3.858, 10.255], [2.201, 10.424, 10.962], [9.032, 1.434, 10.405], [7.784, 0.582, 7.556], [1.443, 4.853, 6.166], [3.001, 4.612, 5.655], [4.787, 3.375, 12.776], [8.394, 4.509, 5.151], [8.338, 4.94, 8.401], [3.43, 1.327, 7.35], [1.965, 6.646, 8.635], [0.536, 7.417, 8.692], [7.197, 9.302, 11.282], [4.382, 4.26, 7.953], [9.15, 4.064, 9.495], [0.031, 8.687, 7.822], [7.431, 8.528, 7.398], [2.74, 9.624, 9.675], [3.641, 7.962, 11.804], [6.532, 10.299, 12.311], [0.649, 3.451, 6.073], [0.347, 5.81, 5.362], [6.973, 9.764, 9.721], [4.195, 2.248, 6.262], [9.213, 5.822, 5.678], [9.158, 5.789, 7.304], [6.094, 3.632, 11.759], [9.852, 1.128, 5.829], [1.271, 7.636, 13.169], [2.125, 2.888, 11.107], [8.248, 0.815, 6.002], [3.086, 7.684, 8.017], [8.273, 8.459, 5.983], [10.147, 2.132, 8.105], [3.605, 6.505, 11.142], [4.296, 3.357, 9.297], [3.798, 1.894, 8.822], [9.722, 0.236, 11.294], [0.637, 10.444, 10.615], [4.934, 6.274, 10.233], [9.235, 1.239, 21.218], [5.312, 10.076, 21.919], [7.888, 0.956, 17.245], [4.038, 2.933, 23.117], [5.511, 6.396, 21.606], [10.449, 0.202, 19.228], [9.684, 8.136, 20.713], [1.354, 4.765, 18.823], [8.636, 7.23, 14.824], [10.008, 5.808, 19.296], [3.466, 8.47, 14.422], [2.931, 7.958, 22.863], [7.534, 4.91, 15.474], [1.143, 4.609, 21.424], [5.405, 2.863, 21.576], [7.865, 1.196, 22.755], [0.474, 6.605, 21.406], [0.331, 3.015, 19.511], [3.127, 5.779, 17.979], [9.667, 1.919, 18.333], [2.691, 4.612, 22.726], [3.492, 9.913, 23.312], [9.001, 4.075, 21.005], [7.498, 6.952, 20.519], [0.073, 2.807, 21.683], [3.778, 0.792, 19.094], [6.11, 8.344, 22.408], [6.96, 6.184, 23.104], [3.897, 4.516, 21.081], [6.426, 4.582, 21.2], [5.176, 9.993, 19.792], [8.825, 9.717, 22.717], [1.237, 8.554, 21.954], [2.908, 2.955, 16.539], [5.358, 0.431, 17.438], [6.751, 0.724, 19.08], [8.262, 4.596, 19.166], [8.086, 7.818, 22.278], [2.439, 9.971, 12.504], [9.234, 2.866, 23.236], [3.417, 8.458, 17.216], [1.56, 2.942, 23.289], [1.662, 6.367, 23.168], [1.215, 0.95, 21.748], [1.256, 4.209, 16.832], [8.727, 7.918, 18.913], [1.474, 9.761, 15.602], [4.631, 3.644, 16.91], [10.322, 10.046, 21.155], [3.965, 7.986, 21.205], [2.451, 9.668, 19.265], [3.541, 9.988, 15.897], [6.249, 0.253, 23.494], [4.579, 4.487, 18.877], [7.874, 2.444, 19.244], [2.815, 3.226, 18.703], [5.178, 2.403, 19.46], [3.403, 7.656, 19.149], [8.214, 1.646, 13.689], [10.266, 8.413, 17.76], [7.997, 4.51, 22.602], [7.899, 9.649, 19.396], [6.528, 1.135, 21.19], [1.854, 6.641, 19.878], [9.039, 3.737, 17.471], [6.759, 2.948, 23.085], [9.39, 6.242, 22.614], [3.915, 1.137, 21.241], [4.116, 6.224, 23.126], [1.021, 9.937, 17.646], [2.79, 1.332, 22.887], [8.039, 6.426, 17.66], [3.148, 4.38, 14.81], [6.651, 1.674, 14.94], [6.942, 10.354, 15.993], [0.9, 1.235, 14.627], [3.219, 1.478, 14.966], [6.802, 3.129, 16.714], [3.473, 6.57, 15.802], [8.275, 10.229, 14.757], [2.748, 0.913, 17.362], [7.258, 8.769, 16.785], [9.88, 4.589, 15.616], [5.673, 6.902, 15.552], [10.664, 1.162, 16.794], [3.522, 5.57, 12.46], [7.363, 6.618, 15.932], [6.469, 4.628, 18.364], [4.923, 1.016, 13.352], [10.002, 8.748, 13.912], [5.415, 9.935, 15.001], [4.974, 6.457, 19.558]]}, "run_times": ["melt and quench of 2 cells with the learned potential PET-MAD, 64 runs (164 atoms): 2,000 to 4,723 s each on 4 vCPUs (AMD EPYC, Intel Xeon).", "r²SCAN relaxation, 128 runs (164 atoms): 108 to 701 s each on 16 vCPUs (AMD EPYC, Intel Xeon).", "HSE06 single point, 4 runs (164 atoms): 412 to 460 s each on 16 vCPUs (AMD EPYC)."]}